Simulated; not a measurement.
{"fragment": "RhCl", "formula": "RhCl", "covered_by": "Cl*, 4 in the cell, or 3.7 a nm²", "face": "Rh(211)", "about": "Part of a network of reactions for the thermal atomic layer deposition of Rh on itself. The slab was cut from the crystal at rev-vdW-DF2's lattice (a = 3.811 Å), and is 8.4 Å thick, with its lowest 50% of atoms held. It has (111) terraces three atoms wide, between (100) steps. In rev-vdW-DF2's tests of this slab with Cl, CO and an adatom, a finer k-mesh than the energies' moved an energy of adsorption by up to 0.02 eV (1.3%), a wider cell (where the site was the same) by 0.006 eV (0.4%), and more held layers by 0.03 eV (1.7%), where the percentages are of those energies' mean size. The clean slab has no moment in rev-vdW-DF2, but r²SCAN+rVV10 has a magnetic state that is 2 meV an atom lower, which isn't used.", "method": "Plane-wave PAW DFT in our DFT code. rev-vdW-DF2 made the structures and vibrations, from starts that learned potentials proposed, and r²SCAN+rVV10, optB88-vdW and RPBE are single points on those structures. optB88-vdW is close kin to rev-vdW-DF2, so their agreement shows little. RPBE has no dispersion, so it binds large fragments too weakly, to the slab and to each other. A star marks what is adsorbed. Energies are electronic, with no zero-point energy unless they say so. PET-MAD ran with D3 dispersion. The slab is Rh72, with its lowest 36 atoms held, in a cell of 1.07 nm² by 25 Å, with a dipole correction. Its k-mesh is 2×2 shifted for structures and 3×3 for energies, which are extrapolated from a Gaussian smearing of 0.2 eV. Each energy had a search for lower electronic states. rev-vdW-DF2's also tested for a magnet, and the other methods have spin only where it found one. In a bond or a structure the slab's atoms are marked (s) and the layer's (l), and z is from the slab's highest atom under the layer alone. Atoms count as bonded within 1.22 times the sum of their covalent radii plus 0.1 Å, and hollows of different stacking aren't told apart. Wavenumbers are with the slab held still, so by the reduced mass the stretch of a bond to one of its atoms is too low, by up to about half where that atom is much the lighter. The layer is held still too, so the stretch of a heavy atom's bond to one of its light atoms can be several times too low. The layer's copies are spectators, and whatever the equation names is added to them. Every structure has that same count, which stay whole on the slab but are arranged anew, and its energy is taken against the layer alone, as its own search arranged it, which needn't be the lowest way. What is added can squeeze the spectators into the rest of a small cell, which can cost more than on a wide face at this coverage. Only a metal atom that is added, bare or in a complex, may bond to spectators, and not if one of its ligands is their like. Any other bond to one counts as another species, and so as another step. Whether such a layer would form, or last at a process's temperature, isn't tested here.", "the_layer_alone_in_rev-vdW-DF2": {"copies_by_their_bonds": {"Cl to 2 Rh": 3, "Cl to 3 Rh": 1}}, "known_errors": ["Against 9 binding energies of H, O and small molecules on Ru, Rh and Ir, derived from measurements, the mean absolute error was 0.33 eV (29% of the mean size) in rev-vdW-DF2, 0.49 (43%) in r²SCAN+rVV10, 0.33 (29%) in optB88-vdW and 0.29 (25%) in RPBE. In rev-vdW-DF2, all of them were too strong. RPBE's error is mostly that of NH₃ and two alkanes, which it binds too weakly or not at all. In rev-vdW-DF2, 7 differences between them of over 0.2 eV (0.61 on average) were 25% off, and 100% had the right sign. So rev-vdW-DF2 missed our pass mark (0.2 eV and 25%, with differences under 50% off and 85% right in sign). Trends between faces are barely tested. No measured case had a halogen, a precursor or a large ligand, or was on Mo or a compound.", "In all 26 whole reactions that were checked against tabulated enthalpies (of metal halides, carbonyls and RuO₄), all four methods put the way from the gaseous precursor to the film too far uphill, by a mean 1.6 to 1.9 eV a molecule (47% to 57% of the mean size). Their spread doesn't show this error, and how it's shared among the steps is unknown.", "That check is of clean faces. Among spectators only two values were checked, water's binding among O on Ru and CO's barrier to burning among O on Rh (with 0.44 of a layer, against the measured 0.5), and the mean absolute error was 0.18 eV (20% of the mean size) in rev-vdW-DF2, 0.33 (37%) in r²SCAN+rVV10, 0.18 (21%) in optB88-vdW and 0.27 (30%) in RPBE. These are too few for a pass.", "A lower arrangement may exist. A fragment that is no step's reactant has seldom had such a start.", "Of 161 random states and tops on covered faces, a search twice as long from another seed found one lower by over 0.1 eV for 29 (18%), by 1.12 eV at most, and only a higher one for 25. It found one for 1 of the 2 that had none.", "In 14 random cases with no spin in the narrower cells, VASP's r²SCAN+rVV10 gave the saddles' heights over their two ends within 0.008 eV of this program's on average (1.0% of their mean size), and 0.04 eV at worst."], "search": "The learned potential PET-MAD relaxed 68 starts, and then 32 changes to the lowest. Some were set aside, as it bonded to a spectator (23 starts). Another learned potential relaxed the lowest again. DFT relaxed 5 of the proposed structures.", "reaction": "Rh(solid) + HCl(g) → RhCl* + 0.5 H2(g)", "its_energy_eV": {"covered": {"rev-vdW-DF2": -0.8, "r²SCAN+rVV10": -1.0, "optB88-vdW": -0.86, "RPBE": -0.19, "range": "0.81 eV, 114% of their mean size (0.20 eV without RPBE)", "signs": "agree"}, "clean": {"rev-vdW-DF2": -1.17, "r²SCAN+rVV10": -1.38, "optB88-vdW": -1.2, "RPBE": -0.76}}, "rise_from_the_clean_face_eV": {"rev-vdW-DF2": 0.37, "r²SCAN+rVV10": 0.38, "optB88-vdW": 0.34, "RPBE": 0.57, "range": "0.23 eV, 55% of their mean size (0.04 eV without RPBE)", "signs": "agree"}, "in_rev-vdW-DF2": {"bonded": "Rh to 5 Rh; Cl to 1 Rh", "bonded_on_the_clean_face": "Rh to 5 Rh; Cl to 2 Rh", "bonds_to_the_slab_Å": {"Rh1–Rh(s)": [2.53, 2.62, 2.62, 2.63, 2.64], "Cl2–Rh(s)": [2.42]}, "own_bonds_Å": {"Rh1–Cl2": 2.36}, "bader_charge_e": -0.17, "bader_charges_e": {"Rh1": 0.2, "Cl2": -0.37}, "work_function_eV": {"the_layer_alone": 5.69, "with_it": 5.64}, "wavenumbers_cm-1": "76 112 131 176 187 240", "to_the_nearest_spectators_Å": ["Rh1–Cl(l) 3.47", "Rh1–Cl(l) 3.71", "Cl2–Cl(l) 3.94"], "structure_Å": "Rh1 0.00 0.00 0.68; Cl2 2.24 -0.08 1.44; Rh(s) -1.17 0.95 -1.45; Rh(s) 0.94 -0.77 -1.54; Rh(s) 1.25 1.79 -0.81; Rh(s) -2.45 -0.71 0.08; Rh(s) -0.45 -2.49 -0.02; Rh(s) 3.36 0.08 -0.71; Cl(l) -3.19 0.81 1.78; Cl(l) 0.55 -3.46 1.90; Cl(l) 2.86 3.79 1.84"}, "run_times": ["a search for a fragment's layers with the learned potential PET-MAD (90 atoms): 3,252 s on 16 vCPUs (AMD EPYC).", "anneals by molecular dynamics, and relaxations with a learned potential, and not DFT (76 atoms): 78 s on one shared H100.", "relaxations with a learned potential, and not DFT, 2 runs (76 to 78 atoms): 1 to 2 s each on one shared H100.", "rev-vdW-DF2 relaxation of a slab in our DFT code, 9 runs (76 to 78 atoms): 85 to 505 s each on 16 vCPUs (AMD EPYC, Intel Xeon).", "rev-vdW-DF2 single point on a slab in our DFT code, with a search for lower electronic states, 3 runs (76 to 78 atoms): 54 to 505 s each on 16 vCPUs (AMD EPYC, Intel Xeon).", "a search for a fragment's poses with the learned potential PET-MAD (74 atoms): 169 s on 16 vCPUs (AMD EPYC).", "a search for a fragment's poses among spectators with the learned potential PET-MAD (78 atoms): 232 s on 16 vCPUs (AMD EPYC).", "r²SCAN+rVV10 single point on a slab in our DFT code, with a search for lower electronic states, 2 runs (76 to 78 atoms): 251 to 707 s each on 16 vCPUs (AMD EPYC, Intel Xeon).", "optB88-vdW single point on a slab in our DFT code, with a search for lower electronic states, 2 runs (76 to 78 atoms): 45 to 82 s each on 16 vCPUs (AMD EPYC).", "RPBE single point on a slab in our DFT code, with a search for lower electronic states, 2 runs (76 to 78 atoms): 57 to 64 s each on 16 vCPUs (AMD EPYC).", "rev-vdW-DF2 force constants of an adsorbate by finite differences in our DFT code (78 atoms): 278 s on 16 vCPUs (AMD EPYC)."]}